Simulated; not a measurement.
{"fragment": "CH3CHCH2", "formula": "C3H6", "face": "θ-CuAl₂(101)", "about": "Part of a network of reactions for the thermal atomic layer deposition of CuAl2 on itself. The slab was cut from the crystal at rev-vdW-DF2's lattice (a = 6.044, c = 4.870 Å), and is 6.3 Å thick, with its lowest 42% of atoms held and Al and Cu outermost. In rev-vdW-DF2 its surface energy is 20% above that of the lowest face that was tried, (001), at chemical potentials midway between those of the film's equilibria with its two neighbouring solids. In rev-vdW-DF2's tests of this slab with Cl, CO and an adatom, a finer k-mesh than the energies' moved an energy of adsorption by up to 0.03 eV (2.5%), a wider cell (where the site was the same) by 0.01 eV (1.1%), and more held layers by 0.11 eV (10.4%), where the percentages are of those energies' mean size. By rev-vdW-DF2's static energies this ending would take up more Al even at the film's Al-poor limit, so a lone fragment here binds to a face that would probably be partly covered. The film is taken to be this form of the crystal, though it may grow in another, or be amorphous.", "method": "Plane-wave PAW DFT. rev-vdW-DF2 made the structures and vibrations, from starts that learned potentials proposed, and r²SCAN+rVV10, optB88-vdW and RPBE are single points on those structures. optB88-vdW is close kin to rev-vdW-DF2, so their agreement shows little, and RPBE has no dispersion, so it binds large fragments too weakly. A star marks what is adsorbed. Each fragment is alone in its cell on a clean face, where a film that grows is crowded and rough. Energies are electronic, with no zero-point energy unless they say so. The slab is Al48Cu24, with its lowest 30 atoms held, in a cell of 1.41 nm² by 22.5 Å, with a dipole correction. Its k-mesh is 2×2 shifted for structures and 3×3 shifted for energies, which are extrapolated from a Gaussian smearing of 0.2 eV. Each energy had a search for lower electronic states. rev-vdW-DF2's also tested for a magnet, and the other methods have spin only where it found one. Free molecules and solids were relaxed in rev-vdW-DF2 too, in cells and meshes of their own, and each method has one cutoff for them and the slab. Atoms count as bonded within 1.22 times the sum of their covalent radii plus 0.1 Å, and hollows of different stacking aren't told apart. Wavenumbers are with the slab held still, so by the reduced mass the stretch of a bond to one of its atoms is too low, by up to about half where that atom is much the lighter.", "search": "The learned potential PET-MAD relaxed 112 starts, which were made by docking it at random sites. It then tried 64 changes to the lowest. Another learned potential relaxed 144 more starts. DFT relaxed 5 of the proposed structures.", "known_errors": ["Against 9 binding energies of H, O and small molecules on Ru, Rh and Ir, derived from measurements, the mean absolute error was 0.33 eV (29% of the mean size) in rev-vdW-DF2, 0.49 (43%) in r²SCAN+rVV10, 0.33 (29%) in optB88-vdW and 0.29 (25%) in RPBE. In rev-vdW-DF2, all of them were too strong. RPBE's error is mostly that of NH₃ and two alkanes, which it binds too weakly or not at all. In rev-vdW-DF2, 7 differences between them of over 0.2 eV (0.61 on average) were 25% off, and 100% had the right sign. So rev-vdW-DF2 missed our pass mark (0.2 eV and 25%, with differences under 50% off and 85% right in sign). Trends between faces are barely tested. No measured case had a halogen, a precursor or a large ligand, or was on Mo or a compound.", "A random 75 early fragments were searched again, about three times as hard and from another seed. In rev-vdW-DF2 that found a state over 0.1 eV lower (3% of a mean formation energy) in 6 of them, by at most 0.8 eV. The larger ones among them had had about 50 to 65 starts on PET-MAD, where later ones have 112."], "adsorption_energy_eV": {"reaction": "CH3CHCH2(g) → CH3CHCH2*", "rev-vdW-DF2": -0.41, "r²SCAN+rVV10": -0.49, "optB88-vdW": -0.47, "RPBE": 0.34, "range": "0.83 eV, 194% of their mean size (0.08 eV without RPBE)", "signs": "differ, but only by RPBE's"}, "formation_energy_eV": {"reaction": "3 CH4(g) → CH3CHCH2* + 3 H2(g)", "rev-vdW-DF2": 2.42, "r²SCAN+rVV10": 2.68, "optB88-vdW": 2.33, "RPBE": 3.38, "range": "1.05 eV, 39% of their mean size (0.35 eV without RPBE)", "signs": "agree"}, "desorption": {"about": "Whole, by detailed balance with an ideal gas, assuming that every collision sticks with no barrier, on 15 sites a nm². It may react sooner. The adsorbate's atoms vibrate harmonically on a rigid slab, with imaginary modes and those under 50 cm⁻¹ raised to that, which understates the entropy of what is loosely bound.", "°C": [200, 300, 400], "rev-vdW-DF2_zero_point_change_on_adsorbing_eV": -0.0, "free_energy_of_adsorption_at_10_Pa_eV": {"r²SCAN+rVV10": [0.79, 1.05, 1.31], "optB88-vdW": [0.8, 1.06, 1.33]}, "log10_rate_constant_per_s": {"r²SCAN+rVV10": [12.5, 13.3, 13.8], "optB88-vdW": [12.6, 13.4, 13.9], "range": [0.1, 0.1, 0.1]}, "unbound_at_this_structure_or_too_weakly_bound_for_a_rate_in": ["rev-vdW-DF2", "RPBE"]}, "in_rev-vdW-DF2": {"bonded": "C to 1 Al (×2)", "bonds_to_the_slab_Å": {"C1–Al(s)": [2.02], "C4–Al(s)": [2.06]}, "own_bonds_Å": {"C1–H2": 1.11, "C1–H3": 1.11, "C1–C4": 1.53, "C4–H5": 1.11, "C4–C6": 1.53, "C6–H7": 1.1, "C6–H8": 1.1, "C6–H9": 1.1}, "bader_charge_e": -1.28, "bader_charges_e": {"C1": -0.66, "H2": 0.01, "H3": -0.02, "C4": -0.55, "H5": -0.02, "C6": 0.02, "H7": -0.02, "H8": -0.01, "H9": -0.03}, "work_function_eV": {"clean": 4.6, "with_it": 4.52}, "largest_move_of_a_slab_atom_Å": 0.48, "wavenumbers_cm-1": "65 104 148 220 237 292 368 527 567 852 891 951 997 1026 1079 1154 1271 1347 1370 1426 1436 2851 2868 2891 2896 2946 2965", "poses_and_their_eV_above_it_on_the_structures_mesh": [["C to 1 Al (×2)", 0.0], ["C to 1 Al and 1 Cu; C to 1 Al", 0.04], ["C to 1 Al (×2)", 0.04], ["C to 1 Al; C to 1 Cu", 0.05]], "structure_Å": "C1 0.00 0.00 1.67; H2 -0.51 0.52 2.51; H3 -0.20 -1.08 1.84; C4 1.51 0.25 1.65; H5 1.69 1.33 1.79; C6 2.26 -0.52 2.73; H7 3.34 -0.30 2.73; H8 1.87 -0.28 3.74; H9 2.15 -1.61 2.59; Al(s) -0.94 0.61 -0.02; Al(s) 2.32 0.03 -0.24"}, "run_times": ["a search for a fragment's poses with the learned potential PET-MAD (81 atoms): 365 s on 16 vCPUs (AMD EPYC).", "relaxations with a learned potential, and not DFT (81 atoms): 19 s on one shared H100.", "rev-vdW-DF2 relaxation of a slab, 6 runs (72 to 81 atoms): 53 to 307 s each on 16 vCPUs (AMD EPYC, Intel Xeon).", "rev-vdW-DF2 single point on a slab, with a search for lower electronic states, 4 runs (72 to 81 atoms): 18 to 305 s each on 16 vCPUs (AMD EPYC, Intel Xeon).", "r²SCAN+rVV10 single point on a slab, with a search for lower electronic states, 2 runs (72 to 81 atoms): 129 to 152 s each on 16 vCPUs (AMD EPYC, Intel Xeon).", "optB88-vdW single point on a slab, with a search for lower electronic states, 2 runs (72 to 81 atoms): 28 to 44 s each on 16 vCPUs (AMD EPYC).", "RPBE single point on a slab, with a search for lower electronic states, 2 runs (72 to 81 atoms): 21 to 81 s each on 16 vCPUs (AMD EPYC, Intel Xeon).", "rev-vdW-DF2 force constants of an adsorbate by finite differences in the DFT code, 2 runs (81 atoms): 332 to 752 s each on 16 vCPUs (AMD EPYC, Intel Xeon)."]}